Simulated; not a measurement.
{"formula": "LaScAu", "space_group": "P4/nmm", "property": "relaxed structure and formation energy", "method": {"name": "r²SCAN", "program": "our DFT code", "known_error": "On alloys and other crystals with few anions or none in our tests, it missed measured formation enthalpies by 0.05 eV per atom and volumes by 1.5% on average. Its competing phases and elements may have used one too. Put on one zero, their energies agreed within 0.13 meV per atom in nine of ten, but about one magnetic run in fifty ended in another state."}, "notes": ["A learned potential took the relaxation's first steps, and DFT finished it. No distortion of lower symmetry was looked for, except any that an order of spins or orbitals brings, so the crystal may be unstable against one.", "The values with spin–orbit coupling rest on a further run, with no atom moved. All the others leave it out. In our tests on six compounds, our DFT code and VASP differed by 0.01 eV per atom on average in the coupling's effect on the formation energy.", "The hull is built from a list of measured and predicted phases of these elements, in the same method. Most of those were relaxed by a learned potential and then loosely by DFT, which in a few left the potential's cell as it was.", "In our tests the cohesive energies of 22 transition metals missed by 0.4 eV per atom on average, and a compound carries its elements' errors in proportion.", "The states at the Fermi level are averaged over about 0.1 eV.", "Our list of phases has no other structure of this formula, so none was compared."], "structure": {"origin_choice": 2, "cell": {"a": 4.737, "c": 7.09}, "sites": [["La", "2c", 0.25, 0.25, 0.3784], ["Sc", "2a", 0.75, 0.25, 0], ["Au", "2c", 0.25, 0.25, 0.7938]], "relaxed_in": "r²SCAN", "before_relaxation": {"source": "a calculated one from the Open Quantum Materials Database", "space_group": "P4/nmm", "origin_choice": 2, "cell": {"a": 4.695, "c": 7.181}, "sites": [["La", "2c", 0.25, 0.25, 0.3759], ["Sc", "2a", 0.75, 0.25, 0], ["Au", "2c", 0.25, 0.25, 0.7883]]}}, "values": {"formation_energy_eV_per_atom": -0.687, "energy_above_hull_meV_per_atom": 0, "cohesive_energy_eV_per_atom": 4.48, "band_gap_eV": 0.0, "states_at_fermi_level_per_eV_per_atom": 0.88, "unenhanced_sommerfeld_coefficient_mJ_per_K2_per_mol_of_atoms": 2.06, "density_g_per_cm3": 7.95, "volume_Å3_per_atom": 26.52, "magnetic_order": "none", "formation_energy_with_spin_orbit_eV_per_atom": -0.73, "band_gap_with_spin_orbit_eV": 0.0, "states_at_fermi_level_with_spin_orbit_per_eV_per_atom": 0.88, "dimensions_of_bonding": 3, "is_polar": false, "nearest_neighbours_Å": {"Sc–Au": 2.78, "La–Au": 2.95}, "neighbours": {"La": "5 Au (1 at 2.95 and 4 at 3.57 Å), 4 Sc at 3.58 Å and 4 La at 3.77 Å", "Sc": "4 Au at 2.78 Å, 4 Sc at 3.35 Å and 4 La at 3.58 Å [distorted cuboctahedron]", "Au": "4 Sc at 2.78 Å and 5 La (1 at 2.95 and 4 at 3.57 Å)"}, "lowest_mixture_of_other_formulas": [{"formula": "La2Au", "space_group": "Pnma", "share_of_atoms": 0.5, "formation_energy_eV_per_atom": -0.632, "structure_is_from": "the Materials Project"}, {"formula": "Sc2Au", "space_group": "Pnma", "share_of_atoms": 0.5, "formation_energy_eV_per_atom": -0.715, "structure_is_from": "the Materials Project"}], "energy_above_that_mixture_meV_per_atom": -14}, "notes_on_the_results": {"notes": ["The formation energy is relative to double hcp La, hcp Sc (ferromagnetic in r²SCAN, unlike the real metal; the moments lower it by about 40 meV per atom) and fcc Au.", "The relaxed crystal is itself among the listed phases, one from OQMD.", "No lower state came from starting with parallel or opposed spins."]}, "run_times": {"relaxation_and_ground_state": ["The learned potential PET-MAD, first guess at the structure, which DFT may not use (6 atoms): 14 s on 4 vCPUs (AMD EPYC).", "Our DFT code, r²SCAN single point, 16 runs: from 6 s (6 atoms, 256 k-points, light settings) to 41 s (12 atoms, 128 k-points, spin-polarised, light settings) on 4 vCPUs (AMD EPYC), summing to 6.0 min.", "Our DFT code, r²SCAN single point (12 atoms, 128 k-points, spin-polarised, light settings): 13 s on 16 vCPUs (AMD EPYC).", "Our DFT code, r²SCAN relaxation (6 atoms, 256 k-points, 5 steps): 19 s on 4 vCPUs (AMD EPYC).", "Our DFT code, r²SCAN single point with band energies (6 atoms, 294 k-points, bands at 149 k-points): 23 s on 4 vCPUs (AMD EPYC).", "Our DFT code, r²SCAN single point with density of states (6 atoms, 108 k-points, 864-point k-mesh for the density of states): 18 s on 4 vCPUs (AMD EPYC).", "Our DFT code, r²SCAN+SOC single point with density of states (6 atoms, 108 k-points, 864-point k-mesh for the density of states): 15 s on 16 vCPUs (AMD EPYC).", "Together these used 37 vCPU-minutes."]}}